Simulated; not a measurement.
{"formula": "MnPS3", "space_group": "C2/m", "property": "Raman spectrum", "method": {"name": "harmonic modes at Γ, from force constants by displacements in r²SCAN+rVV10, and Raman tensors by perturbation theory in PBEsol, with Placzek's formula for a powder's areas at 532 nm and 300 K, off resonance", "program": "The DFT code, with our own scripts for the modes, their symmetries and their areas", "known_error": "In our tests on 11 magnets with a gap, ten of them with a U, half of 62 measured Raman lines were met within 1.2%, and nine in ten within 3.8%."}, "notes": ["Strongest means of largest area. Widths aren't calculated, and a narrow line may stand taller.", "At third order the DFT code takes a magnet only in a GGA without a U, whose gap is usually far too narrow, and the response may then be several times too large. So the lines' areas, the permittivity and any longitudinal frequency are unsettled, and nothing that rests on them counts as a value.", "Only a few kinds of bond are examined in naming a mode's motion, so it may also stretch others.", "Scattering by magnons is left out.", "The remaining notes are on the crystal's structure and ground state.", "Without a U, the gap in r²SCAN+rVV10 of a compound with moments on an open d shell can be several times too narrow.", "r²SCAN+rVV10 can choose the wrong magnetic order, or give one to a crystal that really has none."], "caution": "Some of these results are doubtful; see the notes after them.", "values": {"lines_allowed_by_symmetry": 15, "strongest_line_cm-1": null, "strongest_line_percent_of_area": null, "strongest_line_efficiency_1e-9_per_cm_per_sr": null, "total_efficiency_1e-9_per_cm_per_sr": null, "lines": [{"frequency_cm-1": 75, "symmetry": "Bg", "area_percent_of_strongest": null, "kinetic_energy_and_motion": "Mn 68%, S 32%"}, {"frequency_cm-1": 112, "symmetry": "Bg", "area_percent_of_strongest": null, "kinetic_energy_and_motion": "Mn 59%, S 37%"}, {"frequency_cm-1": 112, "symmetry": "Ag", "area_percent_of_strongest": null, "kinetic_energy_and_motion": "Mn 58%, S 37%"}, {"frequency_cm-1": 146, "symmetry": "Bg", "area_percent_of_strongest": null, "kinetic_energy_and_motion": "S 62%, Mn 32%; stretches Mn–S"}, {"frequency_cm-1": 146, "symmetry": "Ag", "area_percent_of_strongest": null, "kinetic_energy_and_motion": "S 61%, Mn 33%"}, {"frequency_cm-1": 198, "symmetry": "Bg", "area_percent_of_strongest": null, "kinetic_energy_and_motion": "S 68%, Mn 32%; turns P₂S₆ groups"}, {"frequency_cm-1": 221, "symmetry": "Bg", "area_percent_of_strongest": null, "kinetic_energy_and_motion": "S 84%; bends P₂S₆ groups"}, {"frequency_cm-1": 225, "symmetry": "Ag", "area_percent_of_strongest": null, "kinetic_energy_and_motion": "S 84%; bends P₂S₆ groups"}, {"frequency_cm-1": 244, "symmetry": "Ag", "area_percent_of_strongest": null, "kinetic_energy_and_motion": "S 97%; bends P₂S₆ groups"}, {"frequency_cm-1": 272, "symmetry": "Bg", "area_percent_of_strongest": null, "kinetic_energy_and_motion": "S 80%, P 17%; bends P₂S₆ groups"}, {"frequency_cm-1": 274, "symmetry": "Ag", "area_percent_of_strongest": null, "kinetic_energy_and_motion": "S 80%, P 17%; bends P₂S₆ groups"}, {"frequency_cm-1": 380, "symmetry": "Ag", "area_percent_of_strongest": null, "kinetic_energy_and_motion": "S 82%, P 18%; stretches P–P"}, {"frequency_cm-1": 562, "symmetry": "Ag", "area_percent_of_strongest": null, "kinetic_energy_and_motion": "P 62%, S 37%; stretches P–S antisymmetrically"}, {"frequency_cm-1": 563, "symmetry": "Bg", "area_percent_of_strongest": null, "kinetic_energy_and_motion": "P 62%, S 37%; stretches P–S antisymmetrically"}, {"frequency_cm-1": 567, "symmetry": "Ag", "area_percent_of_strongest": null, "kinetic_energy_and_motion": "P 79%, S 21%; stretches P–S symmetrically"}], "optical_modes_by_where_symmetry_allows_them": {"Raman": "8Ag + 7Bg", "infrared": "5Au + 7Bu"}, "mean_electronic_permittivity_in_PBEsol": null}, "structure": {"cell": {"a": 6.03, "b": 10.45, "c": 6.781, "beta": 107.02}, "sites": [["Mn", "4g", 0, 0.1673, 0], ["P", "4i", 0.4438, 0, 0.8305], ["S", "4i", 0.2558, 0, 0.248], ["S", "8j", 0.2449, 0.3373, 0.2497]], "relaxed_in": "r²SCAN+rVV10", "starting_structure": "a calculated one from the Materials Project"}, "ground_state": {"method": "r²SCAN+rVV10", "program": "dft", "energy_above_hull_meV_per_atom": 0, "magnetic_order": "antiferromagnetic"}, "notes_on_the_results": {"notes": ["By the unsettled areas, the line of largest area, at 380 cm⁻¹ and of symmetry Ag, has an efficiency of 8321 × 10⁻⁹ per cm and steradian, and 41% of the area of all the lines. Together, they have 20129 × 10⁻⁹ per cm and steradian.", "In the vibration at 380 cm⁻¹, with the largest move of an atom taken as 0.1 Å, the first-order changes of length include +0.07 to +0.08 Å for P–S (2.03 Å long), +0.16 Å for P–P (2.20 Å long) and −0.04 to −0.03 Å for Mn–S (2.60 Å long).", "For the three strongest lines by the unsettled areas, the sites with at least 15% of the kinetic energy are: S2 (54%), S1 (28%) and P (18%) in the Ag line at 380 cm⁻¹; S2 (53%) and S1 (44%) in the Ag line at 244 cm⁻¹; S2 (58%), S1 (22%) and P (17%) in the Ag line at 274 cm⁻¹. An element's sites are numbered in the structure's order.", "With a least direct gap of only 1.20 eV in PBEsol, the Raman strengths are rough, and in our test a gap of 1.2 eV gave ZnO the wrong strongest line. They grow fast as a gap narrows, so any error in the gap shows in them, and a laser of 2.33 eV that is near the real gap, or above it, gives other strengths, by resonance.", "A separate calculation of its harmonic spectrum, by frozen waves, found no imaginary mode at its own wavevectors."]}, "run_times": {"this_property": ["r²SCAN+rVV10 finite-difference Γ-point phonons with their ground state (10 atoms, 80 k-points, spin-polarised): 5.2 min on 16 vCPUs (Intel Xeon).", "PBEsol single point, 3 runs (10 atoms, spin-polarised): from 9 s (48 k-points) to 21 s (180 k-points) on 4 vCPUs (Intel Xeon), summing to 40 s.", "PBEsol DFPT Raman tensors and χ⁽²⁾ with their ground state (10 atoms, 4×4×4 k-mesh, 384-point k-mesh for the field's response in a reduced basis, spin-polarised): 18 min on 16 vCPUs (Intel Xeon).", "PBEsol single point with band energies, 3 runs (10 atoms, 180 k-points, spin-polarised): from 11 s (bands at 30 k-points) to 26 s (bands at 119 k-points) on 16 vCPUs (Intel Xeon), summing to 49 s.", "Together these used 6.4 vCPU-hours."]}}